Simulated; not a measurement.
{"fragment": "CH3NCH", "formula": "C2H4N", "face": "Co(0001)", "about": "Part of a network of reactions for the thermal atomic layer deposition of Co on itself. The slab was cut from the crystal at rev-vdW-DF2's lattice (a = 2.478, c = 4.003 Å), and is 6.0 Å thick, with its lowest 50% of atoms held. It's a magnet in rev-vdW-DF2, with up to 1.7 μB on an atom, and the learned potentials that proposed its structures take no spin. In rev-vdW-DF2's tests of this slab with Cl, CO and an adatom, a finer k-mesh than the energies' moved an energy of adsorption by up to 0.02 eV (1.2%), a wider cell (where the site was the same) by 0.01 eV (0.7%), and more held layers by 0.02 eV (0.9%), where the percentages are of those energies' mean size. r²SCAN+rVV10 makes the clean slab a stronger magnet than rev-vdW-DF2 does (1.80 μB an atom against 1.67), and can stand apart on it: counted from CH₄ and H₂, it puts a C atom 0.67 eV higher, against at most 0.13 on the pure metals without spin.", "method": "Plane-wave PAW DFT. rev-vdW-DF2 made the structures and vibrations, from starts that learned potentials proposed, and r²SCAN+rVV10, optB88-vdW and RPBE are single points on those structures. optB88-vdW is close kin to rev-vdW-DF2, so their agreement shows little, and RPBE has no dispersion, so it binds large fragments too weakly. A star marks what is adsorbed. Each fragment is alone in its cell on a clean face, where a film that grows is crowded and rough. Energies are electronic, with no zero-point energy unless they say so. The slab is Co64, with its lowest 32 atoms held, in a cell of 0.85 nm² by 22.5 Å, with a dipole correction. Its k-mesh is 2×2 shifted for structures and 3×3 shifted for energies, which are extrapolated from a Gaussian smearing of 0.2 eV. Each energy had a search for lower electronic states. rev-vdW-DF2's also tested for a magnet, and the other methods have spin only where it found one. Free molecules and solids were relaxed in rev-vdW-DF2 too, in cells and meshes of their own, and each method has one cutoff for them and the slab. Atoms count as bonded within 1.22 times the sum of their covalent radii plus 0.1 Å, and hollows of different stacking aren't told apart. Wavenumbers are with the slab held still, so by the reduced mass the stretch of a bond to one of its atoms is too low, by up to about half where that atom is much the lighter.", "search": "The learned potential PET-MAD relaxed 112 starts, which were made by docking it at random sites. It then tried 64 changes to the lowest. Another learned potential relaxed 144 more starts. DFT relaxed 3 of the proposed structures.", "known_errors": ["Against 9 binding energies of H, O and small molecules on Ru, Rh and Ir, derived from measurements, the mean absolute error was 0.33 eV (29% of the mean size) in rev-vdW-DF2, 0.49 (43%) in r²SCAN+rVV10, 0.33 (29%) in optB88-vdW and 0.29 (25%) in RPBE. In rev-vdW-DF2, all of them were too strong. RPBE's error is mostly that of NH₃ and two alkanes, which it binds too weakly or not at all. In rev-vdW-DF2, 7 differences between them of over 0.2 eV (0.61 on average) were 25% off, and 100% had the right sign. So rev-vdW-DF2 missed our pass mark (0.2 eV and 25%, with differences under 50% off and 85% right in sign). Trends between faces are barely tested. No measured case had a halogen, a precursor or a large ligand, or was on Mo or a compound.", "A random 75 early fragments were searched again, about three times as hard and from another seed. In rev-vdW-DF2 that found a state over 0.1 eV lower (3% of a mean formation energy) in 6 of them, by at most 0.8 eV. The larger ones among them had had about 50 to 65 starts on PET-MAD, where later ones have 112."], "first_starts_that_became_something_else_on_PET-MAD": {"CH3NC* + H*": 2}, "formation_energy_eV": {"reaction": "2 CH4(g) + NH3(g) → CH3NCH* + 3.5 H2(g)", "rev-vdW-DF2": 1.77, "r²SCAN+rVV10": 2.16, "optB88-vdW": 1.77, "RPBE": 3.02, "range": "1.25 eV, 57% of their mean size (0.39 eV without RPBE)", "signs": "agree"}, "in_rev-vdW-DF2": {"bonded": "C to 2 Co; N to 2 Co", "bonds_to_the_slab_Å": {"C1–Co(s)": [1.88, 2.06], "N3–Co(s)": [1.95, 2.02]}, "own_bonds_Å": {"C1–H2": 1.1, "C1–N3": 1.35, "N3–C4": 1.47, "C4–H5": 1.1, "C4–H6": 1.1, "C4–H7": 1.1}, "bader_charge_e": -0.53, "bader_charges_e": {"C1": 0.14, "H2": 0.05, "N3": -1.11, "C4": 0.32, "H5": 0.02, "H6": 0.03, "H7": 0.03}, "work_function_eV": {"clean": 5.21, "with_it": 4.35}, "d_band_centre_of_the_bonded_atoms_when_clean_eV": -1.39, "moment_of_the_cell_μB": {"clean": 106.89, "with_it": 105.39}, "largest_move_of_a_slab_atom_Å": 0.11, "wavenumbers_cm-1": "111 126 146 208 268 332 390 610 750 924 1074 1078 1192 1267 1391 1418 1431 2923 2942 2995 3010", "poses_and_their_eV_above_it_on_the_structures_mesh": [["C to 2 Co; N to 2 Co", 0.0], ["C to 3 Co; N to 3 Co", 0.03]], "structure_Å": "C1 0.00 0.00 1.54; H2 -0.06 -0.63 2.45; N3 0.72 1.15 1.63; C4 1.37 1.55 2.88; H5 1.75 0.66 3.41; H6 2.20 2.24 2.67; H7 0.63 2.07 3.51; Co(s) -1.11 0.02 0.02; Co(s) 1.47 0.06 0.10; Co(s) 0.20 2.24 0.09"}, "run_times": ["a search for a fragment's poses with the learned potential PET-MAD (71 atoms): 456 s on 16 vCPUs (AMD EPYC).", "relaxations with a learned potential, and not DFT (71 atoms): 28 s on one shared H100.", "rev-vdW-DF2 relaxation of a slab, 4 runs (64 to 71 atoms): 82 to 313 s each on 16 vCPUs (AMD EPYC, Intel Xeon).", "rev-vdW-DF2 single point on a slab, with a search for lower electronic states, 4 runs (64 to 71 atoms): 138 to 486 s each on 16 vCPUs (AMD EPYC, Intel Xeon).", "r²SCAN+rVV10 single point on a slab, with a search for lower electronic states, 2 runs (64 to 71 atoms): 241 to 429 s each on 16 vCPUs (AMD EPYC).", "optB88-vdW single point on a slab, with a search for lower electronic states, 2 runs (64 to 71 atoms): 217 to 277 s each on 16 vCPUs (Intel Xeon).", "RPBE single point on a slab, with a search for lower electronic states, 2 runs (64 to 71 atoms): 111 to 124 s each on 16 vCPUs (AMD EPYC).", "rev-vdW-DF2 force constants of an adsorbate by finite differences in the DFT code, 2 runs (71 atoms): 500 to 1,096 s each on 16 vCPUs (AMD EPYC, Intel Xeon)."]}